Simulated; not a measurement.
{"material": "amorphous SiO₂/largely crystalline HfO₂ with an oxide layer of 50% In and 50% Na", "family": "dipole layers between amorphous silica and largely crystalline hafnia", "design": {"dopant": "Na", "codopant": "In", "share": 50}, "added_cations_1e14_per_cm2": {"In": 3.63, "Na": 3.63}, "method": "Learned potentials made this structure. NEP89 quenched the two films, and PET-MAD relaxed them, and then, with every mass set to 25 u, melted the middle of the stack at 5000 K, held it at 3200 K for 4.5 ps, cooled it to 1400 K in 9 ps and then to 100 K, and relaxed it. r²SCAN at 500 eV (PAW, Γ point, dipole correction) then relaxed it for up to 12 steps, towards 0.12 eV/Å. Atoms tagged 0 stayed where the potentials put them, and those tagged 2 moved as one body. The undoped stacks' and crystalline oxides' values were calculated beforehand in the DFT code, with the same PAW files. A threshold shift is the vacuum step of a blank, which is the same stack with a layer of HfO₂, less this stack's.", "check_against_measurements": "This method missed its check: for six elements, differences between mean shifts were 0.32 V off, where 0.25 was allowed and predicting no change gives 0.44. That supports a large change's direction, and not its size. The other quantities are unchecked. No measured shift was compared for In. No measured shift was compared for Na.", "limits": "There is no silicon channel, gate metal or fixed charge, and the layer was put at the interface by hand. The potentials have no explicit long-range electrostatics. PET-MAD's energies favour large dipoles more than r²SCAN's do, so it probably exaggerates differences between layers. The slab's free faces can set its gap. The melt's height is fixed by an assumed volume for each oxide, which the added thickness mostly repeats.", "note": "This is one small glass. Its step scatters from glass to glass by 0.6 to 1.2 V, depending on the layer, so only the mean of many is a prediction. A state's shares are as the DFT code divides it among the atoms, and another division would give other shares.", "zero_of_the_shifts": "The blank only adds HfO₂ to HfO₂, which should shift nothing, yet its vacuum step lies 0.26 ± 0.05 V from that of the stack with no layer, for an unknown cause. So the zero of these shifts is unsure by about that much, and those from the blank were mostly more negative than the measured ones.", "threshold_shift_of_all_cells_V": {"mean": -0.918, "standard_error": 0.085, "cells": 128, "mean_from_the_stack_with_no_layer": -0.653}, "r2SCAN": {"vacuum_step_hafnia_less_silica_eV": -1.31, "slab_gap_eV": 3.372, "highest_filled_state_shares": {"O": 0.94, "Si": 0.01, "Hf": 0.04, "Na": 0.01, "In": 0.0}, "lowest_empty_state_shares": {"O": 0.51, "Si": 0.01, "Hf": 0.22, "Na": 0.05, "In": 0.2}, "threshold_shift_V": 0.312, "largest_force_left_eV_per_angstrom": 0.127, "dopants": {"In": {"effective_coordination_number": 4.71, "oxygen_bond_angstrom": 2.111, "share_of_its_oxygens_on_Si": 0.26, "share_of_its_oxygens_on_Hf": 0.79}, "Na": {"effective_coordination_number": 3.67, "oxygen_bond_angstrom": 2.395, "share_of_its_oxygens_on_Si": 0.29, "share_of_its_oxygens_on_Hf": 0.79}}, "Si_O_Si_bridges": 45, "oxygens_on_one_Si": 7, "O_O_bonds": 0}, "structure_from_the_learned_potentials": {"cell_angstrom": [10.5, 10.5, 29.0], "elements": "O O Si Si Si Si O Si O O O Si O O O O O O O O Si Si Si Si O O O O O O O Si O O O O O O Si O Si O O O Si Si Si Si O O Si Si Si O O O Si O O O O O O Si Si Si O O O O O O Hf O O O Hf O Hf O O Hf Hf O Hf O O O O Hf O Hf Hf O O O O O O O O O O O O O O O O Hf O O Hf Hf O Hf O O O O Hf Hf Hf O Hf Hf Hf Hf O O O O O O Hf O O O O Hf Hf O O Hf O O Na In O O O O Na O In In O Na In Na", "tags": "0100001111100111010100100100001000100110110110111110111110110001001100001121112222212221222111221122212121111112122221121212122112112221121121211111111111111111", "positions_angstrom": [[1.488, 1.186, 7.276], [3.574, 1.404, 10.199], [5.208, 3.607, 6.62], [2.001, 6.512, 8.841], [0.108, 1.765, 7.971], [2.524, 10.424, 7.05], [0.324, 3.982, 11.509], [8.149, 1.22, 12.164], [4.404, 2.661, 12.231], [3.558, 0.08, 12.544], [7.125, 6.49, 14.227], [10.142, 4.735, 8.271], [2.964, 9.984, 8.569], [9.728, 8.953, 10.705], [4.918, 9.644, 10.482], [8.167, 0.307, 13.493], [0.076, 7.246, 5.477], [8.858, 8.279, 13.042], [6.92, 10.474, 6.489], [6.263, 9.024, 13.001], [5.449, 0.636, 6.823], [6.545, 5.991, 6.762], [5.877, 3.377, 11.92], [3.738, 6.014, 6.485], [5.057, 3.62, 8.237], [6.378, 3.728, 10.393], [7.717, 6.801, 6.006], [5.443, 2.107, 6.144], [2.614, 6.814, 5.653], [1.752, 9.341, 6.119], [2.434, 6.984, 10.324], [5.653, 4.68, 9.3], [9.348, 0.839, 7.462], [1.266, 7.563, 7.845], [7.135, 8.238, 10.736], [9.539, 5.99, 7.45], [3.376, 6.123, 8.07], [4.798, 7.394, 11.657], [9.575, 5.022, 11.32], [9.103, 8.836, 6.592], [5.761, 8.696, 11.456], [0.317, 1.896, 9.607], [10.342, 3.314, 7.49], [9.648, 1.755, 11.949], [7.916, 5.005, 14.145], [9.23, 7.217, 6.406], [3.349, 1.463, 11.806], [7.771, 9.252, 13.722], [4.449, 5.302, 10.197], [9.214, 4.726, 9.707], [0.417, 2.388, 11.18], [4.172, 0.146, 9.448], [3.638, 6.284, 11.171], [8.492, 4.786, 12.553], [10.177, 6.515, 11.59], [0.963, 8.461, 12.876], [10.139, 8.092, 12.056], [7.96, 9.428, 8.686], [1.809, 2.019, 11.925], [7.776, 0.278, 10.894], [6.523, 4.466, 6.194], [3.907, 4.44, 6.058], [3.986, 0.092, 6.303], [8.217, 9.353, 10.251], [1.427, 7.761, 6.228], [8.323, 10.082, 7.26], [9.256, 5.106, 15.082], [5.786, 4.763, 12.705], [5.176, 6.732, 6.295], [1.083, 5.178, 8.881], [6.45, 5.825, 8.413], [5.37, 0.556, 8.442], [5.709, 4.188, 16.666], [2.14, 5.96, 16.064], [7.41, 4.25, 21.701], [3.706, 3.27, 16.442], [7.482, 2.013, 18.927], [9.056, 5.673, 19.903], [7.411, 8.03, 23.08], [0.416, 6.784, 21.498], [3.911, 4.255, 21.71], [5.662, 5.366, 21.984], [3.909, 8.033, 23.086], [3.29, 8.046, 18.314], [5.661, 0.122, 21.992], [0.411, 4.254, 21.71], [9.161, 1.484, 23.472], [9.441, 2.695, 18.944], [2.16, 1.489, 23.48], [3.911, 2.785, 23.104], [5.661, 1.486, 23.47], [1.997, 9.521, 18.051], [7.317, 6.406, 19.3], [5.695, 5.376, 19.925], [2.161, 9.182, 23.517], [2.161, 3.934, 23.523], [5.505, 2.756, 18.646], [8.924, 0.158, 19.881], [9.157, 3.93, 23.522], [0.414, 9.508, 21.7], [3.903, 1.536, 21.517], [4.152, 5.535, 17.787], [2.159, 6.739, 23.463], [3.251, 5.693, 12.606], [7.409, 1.532, 21.515], [7.327, 0.366, 17.841], [0.425, 8.521, 18.55], [6.978, 5.673, 17.414], [0.973, 3.271, 16.433], [5.07, 6.389, 13.639], [5.675, 0.323, 19.878], [3.899, 6.784, 21.5], [2.292, 1.77, 16.434], [0.413, 8.032, 23.085], [5.663, 9.178, 23.512], [2.161, 0.128, 21.998], [7.411, 9.504, 21.694], [2.238, 8.98, 16.098], [3.782, 7.874, 14.268], [3.909, 9.509, 21.7], [4.037, 1.568, 19.311], [0.411, 2.785, 23.104], [2.22, 4.66, 17.518], [9.162, 6.734, 23.452], [0.577, 1.688, 19.362], [9.161, 5.365, 21.984], [2.16, 5.372, 21.989], [4.158, 6.685, 19.444], [5.382, 8.228, 16.61], [5.664, 3.931, 23.523], [6.889, 4.003, 14.967], [2.175, 0.25, 19.863], [5.659, 6.737, 23.45], [0.413, 1.536, 21.517], [7.411, 2.783, 23.1], [2.213, 1.007, 14.718], [7.575, 3.162, 17.288], [9.16, 9.175, 23.51], [5.902, 7.949, 19.6], [7.256, 9.516, 19.324], [9.162, 0.122, 21.993], [8.105, 8.034, 18.23], [7.409, 6.778, 21.496], [3.624, 7.355, 16.263], [7.01, 2.321, 12.393], [0.787, 0.71, 17.589], [9.394, 9.798, 17.013], [7.164, 7.386, 16.229], [2.277, 5.716, 19.715], [7.805, 9.116, 15.32], [0.296, 5.22, 17.908], [2.255, 2.757, 18.926], [0.963, 6.334, 14.159], [4.807, 5.656, 15.41], [9.466, 4.019, 16.887], [2.441, 9.55, 13.956], [3.604, 0.593, 17.619], [5.727, 10.404, 16.262], [0.332, 6.68, 19.336], [2.827, 3.685, 13.711]]}, "structure_after_r2SCAN": {"cell_angstrom": [10.5, 10.5, 29.0], "elements": "O O Si Si Si Si O Si O O O Si O O O O O O O O Si Si Si Si O O O O O O O Si O O O O O O Si O Si O O O Si Si Si Si O O Si Si Si O O O Si O O O O O O Si Si Si O O O O O O Hf O O O Hf O Hf O O Hf Hf O Hf O O O O Hf O Hf Hf O O O O O O O O O O O O O O O O Hf O O Hf Hf O Hf O O O O Hf Hf Hf O Hf Hf Hf Hf O O O O O O Hf O O O O Hf Hf O O Hf O O Na In O O O O Na O In In O Na In Na", "tags": "0100001111100111010100100100001000100110110110111110111110110001001100001121112222212221222111221122212121111112122221121212122112112221121121211111111111111111", "positions_angstrom": [[1.488, 1.186, 7.276], [3.619, 1.404, 10.234], [5.208, 3.607, 6.62], [2.001, 6.512, 8.841], [0.108, 1.765, 7.971], [2.524, 10.424, 7.05], [0.258, 3.96, 11.469], [8.145, 1.174, 12.175], [4.401, 2.748, 12.238], [3.566, 0.196, 12.664], [6.884, 6.474, 14.196], [10.142, 4.735, 8.271], [2.964, 9.984, 8.569], [9.679, 8.976, 10.718], [4.876, 9.632, 10.494], [8.173, 0.211, 13.474], [0.076, 7.246, 5.477], [8.82, 8.162, 13.057], [6.92, 10.474, 6.489], [6.226, 9.002, 12.975], [5.449, 0.636, 6.823], [6.545, 5.991, 6.762], [5.897, 3.363, 11.928], [3.738, 6.014, 6.485], [5.057, 3.62, 8.237], [6.372, 3.73, 10.402], [7.717, 6.801, 6.006], [5.443, 2.107, 6.144], [2.614, 6.814, 5.653], [1.752, 9.341, 6.119], [2.426, 7.0, 10.316], [5.653, 4.68, 9.3], [9.348, 0.839, 7.462], [1.266, 7.563, 7.845], [7.112, 8.224, 10.712], [9.539, 5.99, 7.45], [3.376, 6.123, 8.07], [4.784, 7.377, 11.604], [9.503, 4.986, 11.267], [9.103, 8.836, 6.592], [5.744, 8.681, 11.433], [0.294, 1.866, 9.602], [10.342, 3.314, 7.49], [9.642, 1.701, 11.951], [7.48, 4.893, 13.95], [9.23, 7.217, 6.406], [3.35, 1.532, 11.836], [7.731, 9.167, 13.709], [4.442, 5.293, 10.164], [9.175, 4.681, 9.65], [0.39, 2.374, 11.171], [4.172, 0.146, 9.448], [3.634, 6.277, 11.113], [8.423, 4.773, 12.47], [10.084, 6.497, 11.446], [0.898, 8.388, 12.791], [10.071, 8.025, 12.001], [7.96, 9.428, 8.686], [1.799, 2.036, 11.884], [7.717, 0.273, 10.891], [6.523, 4.466, 6.194], [3.907, 4.44, 6.058], [3.986, 0.092, 6.303], [8.181, 9.359, 10.246], [1.427, 7.761, 6.228], [8.323, 10.082, 7.26], [8.799, 4.983, 14.994], [5.983, 4.751, 12.762], [5.176, 6.732, 6.295], [1.083, 5.178, 8.881], [6.45, 5.825, 8.413], [5.37, 0.556, 8.442], [5.327, 4.061, 16.562], [1.816, 5.835, 15.865], [6.959, 4.109, 21.56], [3.287, 3.179, 16.281], [7.056, 1.845, 18.835], [8.624, 5.497, 19.764], [6.96, 7.89, 22.939], [-0.036, 6.643, 21.358], [3.459, 4.115, 21.57], [5.21, 5.226, 21.843], [3.457, 7.893, 22.945], [2.932, 7.955, 18.172], [5.21, -0.018, 21.852], [-0.041, 4.114, 21.569], [8.709, 1.344, 23.332], [9.027, 2.537, 18.831], [1.708, 1.349, 23.339], [3.459, 2.645, 22.963], [5.209, 1.346, 23.329], [1.616, 9.406, 17.87], [6.877, 6.253, 19.194], [5.244, 5.232, 19.79], [1.709, 9.041, 23.376], [1.709, 3.794, 23.382], [5.08, 2.62, 18.548], [8.439, 0.023, 19.738], [8.706, 3.789, 23.381], [-0.038, 9.368, 21.559], [3.452, 1.396, 21.376], [3.736, 5.444, 17.634], [1.708, 6.599, 23.323], [3.306, 5.623, 12.522], [6.958, 1.391, 21.374], [6.855, 0.22, 17.704], [0.054, 8.406, 18.386], [6.568, 5.548, 17.315], [0.543, 3.172, 16.355], [4.889, 6.45, 13.616], [5.217, 0.185, 19.748], [3.447, 6.644, 21.359], [1.871, 1.68, 16.283], [-0.039, 7.891, 22.944], [5.211, 9.037, 23.371], [1.709, -0.013, 21.857], [6.959, 9.364, 21.553], [1.897, 8.824, 15.941], [3.643, 7.911, 14.193], [3.458, 9.368, 21.559], [3.607, 1.447, 19.177], [-0.041, 2.644, 22.964], [1.777, 4.583, 17.376], [8.71, 6.594, 23.311], [0.188, 1.576, 19.219], [8.709, 5.225, 21.843], [1.709, 5.231, 21.848], [3.719, 6.553, 19.311], [5.095, 8.074, 16.5], [5.212, 3.791, 23.382], [6.52, 3.897, 14.95], [1.749, 0.122, 19.721], [5.207, 6.597, 23.31], [-0.039, 1.396, 21.377], [6.959, 2.642, 22.96], [1.73, 0.876, 14.604], [7.152, 3.02, 17.231], [8.708, 9.034, 23.369], [5.459, 7.799, 19.468], [6.783, 9.375, 19.182], [8.711, -0.019, 21.852], [7.743, 7.885, 18.187], [6.958, 6.638, 21.355], [3.305, 7.236, 16.154], [7.007, 2.282, 12.417], [0.395, 0.6, 17.451], [9.004, 9.772, 17.03], [6.926, 7.282, 16.181], [1.823, 5.6, 19.538], [7.693, 8.99, 15.299], [-0.15, 5.225, 17.651], [1.848, 2.664, 18.811], [0.006, 6.504, 14.71], [4.453, 5.545, 15.256], [9.009, 3.886, 16.757], [2.267, 9.53, 13.841], [3.183, 0.494, 17.466], [5.313, 10.263, 16.074], [-0.143, 6.574, 19.191], [2.657, 4.051, 14.0]]}, "run_times": ["melt and quench of 2 cells with the learned potential PET-MAD, 64 runs (160 atoms): 1,886 to 6,805 s each on 4 vCPUs (AMD EPYC, Intel Xeon).", "r²SCAN relaxation, 128 runs (160 atoms): 115 to 591 s each on 16 vCPUs (AMD EPYC, Intel Xeon).", "HSE06 single point, 4 runs (160 atoms): 429 to 851 s each on 16 vCPUs (AMD EPYC, Intel Xeon)."]}